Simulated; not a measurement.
{"formula": "SrPt2Bi2", "space_group": "P2_1/m", "property": "electric field gradients and quadrupole couplings", "method": {"name": "r²SCAN+rVV10", "program": "dft", "known_error": "These runs use's own PAW data, which differ from the ground state's."}, "notes": ["Spin–orbit coupling is left out, which can move the gradients at and beside Pt and Bi. In our tests it moved some heavy elements' by next to nothing, and Bi's in Bi₂Se₃ by over half."], "caution": "Some of these results are doubtful; see the notes after them.", "values": {"sites": {"Sr": {"Vzz_1e21_V_per_m2": 3.73, "asymmetry": 0.87, "isotope": "87Sr", "quadrupole_coupling_size_MHz": 27.5, "highest_NQR_line_MHz": 4.29}, "Pt1": {"Vzz_1e21_V_per_m2": 2.75, "asymmetry": 0.77}, "Pt2": {"Vzz_1e21_V_per_m2": -12.1, "asymmetry": 0.99}, "Bi1": {"Vzz_1e21_V_per_m2": 9.46, "asymmetry": 0.84, "Vzz_axis": "at 33° to its shortest bond (to Pt)", "isotope": "209Bi", "quadrupole_coupling_size_MHz": 96.5, "highest_NQR_line_MHz": 15.1}, "Bi2": {"Vzz_1e21_V_per_m2": -29.8, "asymmetry": 0.75, "Vzz_axis": "at 59° to its shortest bond (to Pt)", "isotope": "209Bi", "quadrupole_coupling_size_MHz": 304, "highest_NQR_line_MHz": 48.3}}}, "structure": {"cell": {"a": 5.047, "b": 4.74, "c": 10.555, "beta": 94.17}, "sites": [["Sr", "2e", 0.2361, 0.25, 0.2401], ["Pt", "2e", 0.2666, 0.25, 0.6265], ["Pt", "2e", 0.8322, 0.25, 0.9989], ["Bi", "2e", 0.3142, 0.25, 0.8845], ["Bi", "2e", 0.752, 0.25, 0.5078]], "relaxed_in": "r²SCAN+rVV10", "starting_structure": "a calculated one, made by putting other elements into a structure from the Materials Project or the Crystallography Open Database and relaxing it with the learned potential PET-OMat"}, "ground_state": {"method": "r²SCAN+rVV10", "program": "dft", "energy_above_hull_meV_per_atom": 25, "magnetic_order": "none"}, "notes_on_the_results": {"notes": ["The gradients are for atoms at rest. Vzz is the tensor's principal value of largest size. A coupling is the size of eQVzz/h, for the isotope's tabulated quadrupole moment Q (Stone, IAEA, INDC(NDS)-0833, 2021, and for Bi arXiv:2503.19488). A site's number counts its element's sites in the structure's order.", "By Löwdin's projections in the DFT code, Bi1's p orbital along the axis of Vzz holds 1.08 electrons, and the two across it 1.12 each on average; Bi2's p orbital along the axis of Vzz holds 1.22 electrons, and the two across it 1.02 each on average. These counts move charge from anions to cations, so they compare only between sites with like neighbours, and to about 0.03 electron. In our tests an imbalance of under 0.2 electron followed the gradient poorly.", "The gradient at Pt1 and Pt2 is what is left of large parts that cancel.", "At Sr, Pt1 and Pt2, a coarser mesh of k-points may change the gradient by up to a quarter, or by 0.04 × 10²¹ V/m² where it is small.", "We haven't compared a gradient at Pt1 and Pt2 with measurement, so the known error doesn't cover it.", "Where the asymmetry is near 1, Vzz's sign and axis say little.", "The remaining notes are on the crystal's structure and ground state.", "Learned potentials relaxed some other structures of this formula and put them higher, and DFT didn't calculate them, so one may still be lower."]}, "run_times": {"this_property": ["r²SCAN+rVV10 single point with electric field gradients (10 atoms, 1,536 k-points): 78 s on 16 vCPUs (Intel Xeon).", "r²SCAN+rVV10 single point with electric field gradients on a coarser k-mesh as a check (10 atoms, 756 k-points): 2.7 min on 4 vCPUs (Intel Xeon).", "r²SCAN+rVV10 single point (10 atoms, 360 k-points): 19 s on 16 vCPUs (AMD EPYC).", "Together these used 37 vCPU-minutes."]}}